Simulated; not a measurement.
{"step": "MoOBr3* → MoBr3* + O*", "face": "tetragonal MoSi₂(110)", "about": "Part of a network of reactions for the thermal atomic layer deposition of MoSi2 on itself. The slab was cut from the crystal at rev-vdW-DF2's lattice (a = 3.215, c = 7.867 Å), and is 6.8 Å thick, with its lowest 50% of atoms held and Mo and Si outermost. In rev-vdW-DF2 its surface energy is 8% above that of the lowest face that was tried, (112), at chemical potentials midway between those of the film's equilibria with its two neighbouring solids. In rev-vdW-DF2's tests of this slab with Cl, CO and an adatom, a finer k-mesh than the energies' moved an energy of adsorption by up to 0.005 eV (0.2%), a wider cell (where the site was the same) by 0.007 eV (0.3%), and more held layers by 0.04 eV (2.1%), where the percentages are of those energies' mean size. The film is taken to be this form of the crystal, though it may grow in another, or be amorphous.", "method": "Plane-wave PAW DFT in our DFT code. rev-vdW-DF2 made the structures and vibrations, from starts that learned potentials proposed, and r²SCAN+rVV10, optB88-vdW and RPBE are single points on those structures. optB88-vdW is close kin to rev-vdW-DF2, so their agreement shows little, and RPBE has no dispersion, so it binds large fragments too weakly. A star marks what is adsorbed. Each fragment is alone in its cell on a clean face, where a film that grows is crowded and rough. Energies are electronic, with no zero-point energy unless they say so. The slab is Mo28Si56, with its lowest 42 atoms held, in a cell of 1.25 nm² by 22.5 Å, with a dipole correction. Its k-mesh is 2×2 shifted for structures and 3×3 for energies, which are extrapolated from a Gaussian smearing of 0.2 eV. Each energy had a search for lower electronic states. rev-vdW-DF2's also tested for a magnet, and the other methods have spin only where it found one. Wavenumbers are with the slab held still, so by the reduced mass the stretch of a bond to one of its atoms is too low, by up to about half where that atom is much the lighter. Reactants and products are each at their lowest found, and apart, from runs that aren't among those timed here. Atoms count as bonded within 1.22 times the sum of their covalent radii plus 0.1 Å, and hollows of different stacking aren't told apart.", "search": "The learned potential PET-MAD began 18 scans and 40 guesses with the bonds half made, and refined the lowest, which it also tried at 24 other places. Another learned potential climbed from 32 copies of the lowest tops. A second search began from a low pose of MoOBr3* that DFT had relaxed, and DFT also tried pulling that apart. DFT tried 3 of the lowest paths, and a lower one may exist. Moves between sites and conformers are taken to be faster than the step. One calculator jumped between all these structures, which is the likely cause of any warning on its trajectory's energy.", "known_errors": ["Against 15 barriers of small molecules on Ru, Rh, Ir and NiAl, derived from measurements (three are those of functionals that match molecular beams, one of them RPBE), the mean absolute error was 0.41 eV (46% of the mean size) in rev-vdW-DF2, 0.50 (55%) in r²SCAN+rVV10, 0.35 (39%) in optB88-vdW and 0.16 (18%) in RPBE. On average rev-vdW-DF2 put the 7 from the gas 0.56 eV (77%) too low, the 5 splittings on the surface 0.29 eV (31%) too low and the 3 recombinations 0.28 eV (22%) too high. In rev-vdW-DF2, 29 differences between them of over 0.2 eV (0.87 on average) were 58% off, and 86% had the right sign. So rev-vdW-DF2 missed our pass mark (0.2 eV and 25%, with differences under 50% off and 85% right in sign). RPBE met it. Trends between faces are barely tested. No measured case had a halogen, a precursor or a large ligand, or was on Mo or a silicide.", "In all 26 whole reactions that were checked against tabulated enthalpies (of metal halides, carbonyls and RuO₄), all four methods put the way from the gaseous precursor to the film too far uphill, by a mean 1.6 to 1.9 eV a molecule (47% to 57% of the mean size). Their spread doesn't show this error, and how it's shared among the steps is unknown.", "A random 162 steps were searched again on PET-MAD alone, about three times as hard and from another seed. In rev-vdW-DF2 its top was over 0.1 eV lower (about 14% of a typical barrier) in 24, and that much higher in 11. Only 10 of the lower ones were converged saddles that lead to the products, and those were at most 0.5 eV lower.", "As a test of the program alone, VASP made r²SCAN+rVV10 single points on the same structures for 1099 steps of smaller fragments without spin. Its barriers differed from our DFT code's by a mean 0.004 eV (0.6% of their mean size), and by at most 0.03."], "outcome": "On the lowest proposed path DFT found no saddle, and its start relaxed straight to the products. The top is no stationary point: DFT relaxed it with its reacting coordinates held where PET-MAD's path was highest, and with springs on any other bond within the adsorbate that was about to part.", "reaction_energy_eV": {"rev-vdW-DF2": 0.36, "r²SCAN+rVV10": 0.29, "optB88-vdW": 0.32, "RPBE": 0.29, "range": "0.07 eV, 22% of their mean size (0.07 eV without RPBE)", "signs": "agree"}, "in_rev-vdW-DF2": {"apart": {"MoOBr3*": "Mo to 2 Mo and 2 Si; Br to 1 Mo (×2); Br to 1 Mo and 1 Si; O to 1 Mo", "MoBr3*": "Mo to 3 Mo and 4 Si; Br to 1 Mo (×3)", "O*": "O to 1 Mo and 2 Si"}, "along_the_path": {"top": {"eV_against_the_top_on_the_structures_mesh": 0.0, "parting_Mo1–O5_Å": 3.22, "bonded": "Mo to 2 Mo and 2 Si; Br to 1 Mo (×3); O to 1 Mo and 2 Si"}, "after": {"eV_against_the_top_on_the_structures_mesh": -0.03, "parting_Mo1–O5_Å": 3.42, "bonded": "Mo to 2 Mo and 2 Si; Br to 1 Mo (×3); O to 1 Mo and 2 Si"}}, "at_the_top": {"bonds_to_the_slab_Å": {"Mo1–Si(s)": [2.36, 2.52], "Mo1–Mo(s)": [3.0, 3.06], "Br2–Mo(s)": [2.67], "Br3–Mo(s)": [2.8], "Br4–Mo(s)": [2.68], "O5–Si(s)": [1.8, 1.86], "O5–Mo(s)": [2.13]}, "own_bonds_Å": {"Mo1–Br2": 2.54, "Mo1–Br3": 2.74, "Mo1–Br4": 2.54}, "bader_charge_e": -2.27, "bader_charges_e": {"Mo1": 0.67, "Br2": -0.47, "Br3": -0.48, "Br4": -0.49, "O5": -1.5}, "work_function_eV": {"clean": 4.45, "with_it": 4.79}, "d_band_centre_of_the_bonded_atoms_when_clean_eV": -0.11, "moment_of_the_cell_μB": 1.78, "largest_move_of_a_slab_atom_Å": 0.21, "wavenumbers_cm-1": "41 45 54 66 80 102 117 124 147 162 207 248 321 370 492", "structure_Å": "Mo1 0.00 0.00 1.95; Br2 -2.09 1.27 2.63; Br3 1.63 2.12 2.55; Br4 1.66 -1.78 2.68; O5 -2.65 -1.66 1.20; Si(s) -1.17 -1.29 0.14; Si(s) 0.66 0.88 -0.13; Mo(s) -1.92 1.33 -0.04; Mo(s) 1.47 -1.76 0.01; Mo(s) 2.36 2.73 -0.08; Si(s) -3.68 -0.69 0.09; Mo(s) -2.83 -3.33 -0.12"}}, "notes": ["Another path has a saddle in rev-vdW-DF2, at +0.69 eV from this top."], "run_times": ["a search for a fragment's poses with the learned potential PET-MAD (89 atoms): 579 s on 16 vCPUs (AMD EPYC).", "a search for a step's saddles with the learned potential PET-MAD, 2 runs (89 atoms): 538 to 1,322 s each on 16 vCPUs (AMD EPYC, Intel Xeon).", "rev-vdW-DF2 search for a saddle and its ends in our DFT code, with the learned potential PET-MAD choosing the steps, 4 runs (89 atoms): 1,286 to 6,049 s each on 16 vCPUs (AMD EPYC, Intel Xeon).", "rev-vdW-DF2 relaxation of a slab in our DFT code (84 atoms): 23 s on 16 vCPUs (AMD EPYC).", "rev-vdW-DF2 single point on a slab in our DFT code, with a search for lower electronic states, 3 runs (84 to 89 atoms): 35 to 324 s each on 16 vCPUs (AMD EPYC, Intel Xeon).", "r²SCAN+rVV10 single point on a slab in our DFT code, with a search for lower electronic states, 2 runs (84 to 89 atoms): 251 to 305 s each on 16 vCPUs (AMD EPYC, Intel Xeon).", "optB88-vdW single point on a slab in our DFT code, with a search for lower electronic states, 2 runs (84 to 89 atoms): 63 to 192 s each on 16 vCPUs (AMD EPYC, Intel Xeon).", "RPBE single point on a slab in our DFT code, with a search for lower electronic states, 2 runs (84 to 89 atoms): 101 to 251 s each on 16 vCPUs (Intel Xeon).", "searches for saddles and their ends with a learned potential, and not DFT (89 atoms): 19 s on one shared H100.", "rev-vdW-DF2 force constants of an adsorbate by finite differences in our DFT code (89 atoms): 1,016 s on 16 vCPUs (Intel Xeon)."]}